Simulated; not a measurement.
{"formula": "NaTm(CO3)2", "space_group": "C2/c", "property": "relaxed structure and formation energy", "method": {"name": "r²SCAN", "program": "our DFT code", "known_error": "On compounds of trivalent lanthanides with 4f in the core in our tests, it missed measured volumes by 1.5% and five formation enthalpies by 0.1 eV per atom on average. Its competing phases and elements may have used any of our builds. Put on one zero, their energies agreed within 0.13 meV per atom in nine of ten, but about one magnetic run in fifty ended in another state."}, "notes": ["A learned potential took the relaxation's first steps, and DFT finished it. No distortion of lower symmetry was looked for, except any that an order of spins or orbitals brings, so the crystal may be unstable against one.", "The hull is built from a list of measured and predicted phases of these elements, in the same method. Most of those were relaxed by a learned potential and then loosely by DFT, which in a few left the potential's cell as it was.", "A label such as O1 counts that element's sites, in the structure's order.", "Tm is calculated as trivalent, with its 4f electrons held in the core, so their moment and levels are left out. Its PAW file is pslibrary's, regenerated with an added f projector that was set by agreement with VASP.", "Holding 4f in the core leaves false steps in formation energy from one lanthanide to the next. In our tests against measurement, and relative to La₂O₃, the sesquioxides in plain r²SCAN are bound too weakly by 0.4 eV for each Pr, 0.25 for Nd and 0.1 for Sm, and too strongly by up to 0.1 for Tb to Er and 0.2 for Tm. Gd's and Lu's, with 4f in the valence, are 0.15 and 0.2 too weak on that scale. The steps are smaller in alloys. The energy above the hull mostly cancels these steps. A frozen 4f shell overstates the lanthanides' contraction. In our r²SCAN tests against measured cells, insulators' volumes were typically 2% too large with Pr or Nd and 1 to 2% too small with Dy to Tm, against 0.5% too large with Y, La or Lu. Tm's empty 4f level may really lie below the conduction band, and narrow the gap.", "The gap in r²SCAN is usually too narrow, unless a real 4f level lies inside it."], "structure": {"cell": {"a": 7.374, "b": 9.865, "c": 6.766, "beta": 106.33}, "sites": [["Na", "4e", 0, 0.1017, 0.25], ["Tm", "4e", 0, 0.5775, 0.25], ["C", "8f", 0.2305, 0.3549, 0.2429], ["O", "8f", 0.0835, 0.3877, 0.0913], ["O", "8f", 0.2013, 0.0513, 0.6279], ["O", "8f", 0.2106, 0.2664, 0.7415]], "relaxed_in": "r²SCAN", "before_relaxation": {"source": "a calculated one from the Alexandria database", "space_group": "C2/c", "cell": {"a": 7.517, "b": 9.946, "c": 6.885, "beta": 107}, "sites": [["Na", "4e", 0, 0.0998, 0.25], ["Tm", "4e", 0, 0.578, 0.25], ["C", "8f", 0.2307, 0.3548, 0.2416], ["O", "8f", 0.0834, 0.3889, 0.0911], ["O", "8f", 0.2012, 0.0523, 0.6273], ["O", "8f", 0.2099, 0.2663, 0.7457]]}}, "values": {"formation_energy_eV_per_atom": -2.303, "energy_above_hull_meV_per_atom": 0, "band_gap_eV": 4.9, "gap_is_direct": true, "least_direct_gap_eV": 4.9, "density_g_per_cm3": 4.39, "volume_Å3_per_atom": 11.81, "magnetic_order_without_4f_moments": "none", "dimensions_of_bonding": 3, "is_polar": false, "nearest_neighbours_Å": {"C–O": 1.27, "Tm–O": 2.2, "Na–O": 2.42}, "neighbours": {"Na": "6 O (2 at 2.42, 2 at 2.49 and 2 at 2.62 Å) [2 more O at 3.14 Å]", "Tm": "8 O at 2.20 to 2.48 Å", "C": "3 O (1 at 1.27, 1 at 1.28 and 1 at 1.31 Å)", "O1": "1 C at 1.31 Å and 2 Tm at 2.24 and 2.33 Å", "O2": "1 C at 1.28 Å, 2 Na at 2.42 and 2.62 Å and 1 Tm at 2.48 Å", "O3": "1 C at 1.27 Å, 1 Tm at 2.20 Å and 1 Na at 2.49 Å"}, "shortest_distances_of_other_pairs_Å": {"Na–Tm": 3.69, "Tm–Tm": 3.71, "Na–Na": 3.93}, "lowest_mixture_of_other_formulas": [{"formula": "Tm2(CO3)3", "space_group": "I2_13", "share_of_atoms": 0.7, "formation_energy_eV_per_atom": -2.45, "structure_is_by_analogy": true}, {"formula": "Na2CO3", "space_group": "C2/m", "share_of_atoms": 0.3, "formation_energy_eV_per_atom": -1.875, "structure_is_from": "the Materials Project"}], "energy_above_that_mixture_meV_per_atom": -26}, "notes_on_the_results": {"notes": ["Through its 6 O, Na shares edges with 2 Na and 2 Tm, and corners with 2 Tm and 6 C. Through its 8 O, Tm shares edges with 2 Na, 2 Tm and 2 C, and corners with 2 Na and 4 C. Through its 3 O, C shares an edge with 1 Tm, and corners with 3 Na and 2 Tm.", "The formation energy is relative to bcc Na, hcp Tm (taken without spin, though weak 5d moments would lower that metal by about 25 meV per atom in r²SCAN with 4f frozen), graphite and O₂ molecules.", "Learned potentials relaxed some other structures of this formula and put them higher, and DFT didn't calculate them, so one may still be lower. The nearest is in space group Pmc2_1, and is estimated to lie about 20 meV per atom higher.", "The relaxed crystal is itself among the listed phases, one from Alexandria.", "No moments survive from a start with parallel spins.", "The band gap is direct, at the zone-boundary point k = (0, 1, 0). Here k is in the reciprocal axes of the conventional cell."]}, "run_times": {"relaxation_and_ground_state": ["The learned potential PET-OMat, first guess at the structure, which DFT may not use (20 atoms): 11 s on 4 vCPUs (AMD EPYC).", "Our DFT code, r²SCAN single point (20 atoms, 45 k-points, spin-polarised): 19 s on 4 vCPUs (Intel Xeon).", "Our DFT code, r²SCAN single point (20 atoms, 180 k-points): 5 s on 16 vCPUs (AMD EPYC).", "Our DFT code, r²SCAN relaxation (20 atoms, 45 k-points, 7 steps): 8 s on 16 vCPUs (Intel Xeon).", "Our DFT code, r²SCAN single point with band energies, 2 runs (20 atoms, 45 k-points): 4 s (bands at 39 k-points) and 7 s (bands at 106 k-points) on 16 vCPUs (AMD EPYC).", "Our DFT code, r²SCAN single point with band energies (20 atoms, 45 k-points, bands at 25 k-points): 7 s on 4 vCPUs (AMD EPYC).", "Together these used 8.9 vCPU-minutes."]}}